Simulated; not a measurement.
{"formula": "Au7Zn2Al", "space_group": "C2/c", "property": "relaxed structure and formation energy", "method": {"name": "r²SCAN", "program": "dft", "known_error": "On alloys and other crystals with few anions or none in our tests, it missed measured formation enthalpies by 0.05 eV per atom and volumes by 1.5% on average. Its competing phases and elements may have used any of our builds. Put on one zero, their energies agreed within 0.13 meV per atom in nine of ten, but about one magnetic run in fifty ended in another state."}, "notes": ["A learned potential took the relaxation's first steps, and DFT finished it. No distortion of lower symmetry was looked for, except any that an order of spins or orbitals brings, so the crystal may be unstable against one.", "The values with spin–orbit coupling rest on a further run, with no atom moved. All the others leave it out.", "The hull is built from a list of measured and predicted phases of these elements, in the same method. Most of those were relaxed by a learned potential and then loosely by DFT, which in a few left the potential's cell as it was.", "In our tests the cohesive energies of 22 transition metals missed by 0.4 eV per atom on average, and a compound carries its elements' errors in proportion.", "The states at the Fermi level are averaged over about 0.1 eV.", "A label such as Au1 counts that element's sites, in the structure's order.", "The formation energy is relative to fcc Au, hcp Zn and fcc Al.", "Our list of phases has no other structure of this formula, so none was compared."], "values": {"formation_energy_eV_per_atom": -0.198, "energy_above_hull_meV_per_atom": 12, "cohesive_energy_eV_per_atom": 3.25, "band_gap_eV": 0.0, "states_at_fermi_level_per_eV_per_atom": 0.26, "unenhanced_sommerfeld_coefficient_mJ_per_K2_per_mol_of_atoms": 0.61, "density_g_per_cm3": 15.33, "volume_Å3_per_atom": 16.65, "magnetic_order": "none", "formation_energy_with_spin_orbit_eV_per_atom": -0.206, "band_gap_with_spin_orbit_eV": 0.0, "states_at_fermi_level_with_spin_orbit_per_eV_per_atom": 0.25, "dimensions_of_bonding": 3, "is_polar": false, "nearest_neighbours_Å": {"Au–Al": 2.61, "Au–Zn": 2.64}, "neighbours": {"Au1": "2 Al at 2.70 and 2.91 Å, 2 Zn at 2.79 Å and 8 Au (6 at 2.90 to 2.94 and 2 at 3.30 Å)", "Au2": "2 Al at 2.61 and 3.13 Å, 2 Zn at 2.64 and 2.91 Å and 8 Au at 2.83 to 3.15 Å", "Au3": "1 Al at 2.66 Å, 3 Zn (1 at 2.69, 1 at 2.71 and 1 at 2.86 Å) and 8 Au at 2.81 to 3.30 Å", "Au4": "1 Al at 2.62 Å, 4 Zn at 2.66 to 3.03 Å and 8 Au at 2.81 to 3.16 Å", "Zn": "10 Au at 2.64 to 3.03 Å", "Al": "10 Au at 2.61 to 3.13 Å"}, "shortest_distances_of_other_pairs_Å": {"Zn–Al": 3.29, "Zn–Zn": 3.62}, "lowest_mixture_of_other_formulas": [{"formula": "Au3Zn", "space_group": "Cmce", "share_of_atoms": 0.575, "formation_energy_eV_per_atom": -0.149, "structure_is_from": "the Materials Project"}, {"formula": "Au7Al4", "space_group": "P2_1/m", "share_of_atoms": 0.275, "formation_energy_eV_per_atom": -0.349, "structure_is_from": "our own calculations"}, {"formula": "Au5Zn3", "space_group": "Ibam", "share_of_atoms": 0.15, "formation_energy_eV_per_atom": -0.192, "structure_is_from": "the Materials Project"}], "energy_above_that_mixture_meV_per_atom": 12}, "structure": {"cell": {"a": 14.075, "b": 5.613, "c": 9.404, "beta": 116.35}, "sites": [["Au", "4e", 0, 0.1156, 0.25], ["Au", "8f", 0.0927, 0.3127, 0.569], ["Au", "8f", 0.1212, 0.185, 0.0222], ["Au", "8f", 0.1909, 0.4153, 0.3606], ["Zn", "8f", 0.2032, 0.051, 0.8227], ["Al", "4e", 0, 0.597, 0.25]], "relaxed_in": "r²SCAN", "before_relaxation": {"source": "a calculated one from the Alexandria database", "space_group": "C2/c", "cell": {"a": 14.365, "b": 5.622, "c": 9.465, "beta": 116.01}, "sites": [["Au", "4e", 0, 0.113, 0.25], ["Au", "8f", 0.0924, 0.3146, 0.5685], ["Au", "8f", 0.1196, 0.1829, 0.0245], ["Au", "8f", 0.1906, 0.4194, 0.362], ["Zn", "8f", 0.2042, 0.0542, 0.8243], ["Al", "4e", 0, 0.5961, 0.25]]}}, "notes_on_the_results": {"notes": ["The relaxed crystal is itself among the listed phases, one from Alexandria.", "No lower state came from starting with parallel spins.", "Its electrons could fill whole bands, but these overlap the next by at least 1.59 eV."]}, "run_times": {"relaxation_and_ground_state": ["The learned potential PET-MAD, first guess at the structure, which DFT may not use (20 atoms): 13 s on 4 vCPUs (AMD EPYC).", "r²SCAN single point (20 atoms, 30 k-points, spin-polarised): 56 s on 4 vCPUs (Intel Xeon).", "r²SCAN single point, 4 runs (20 atoms): from 11 s (108 k-points, light settings) to 46 s (288 k-points) on 16 vCPUs (Intel Xeon), summing to 1.9 min.", "r²SCAN relaxation, 2 runs (20 atoms, 5 steps): 39 s (108 k-points) and 79 s (288 k-points) on 16 vCPUs (Intel Xeon).", "r²SCAN single point with band energies (20 atoms, 144 k-points, bands at 206 k-points): 65 s on 16 vCPUs (Intel Xeon).", "r²SCAN single point with density of states (20 atoms, 60 k-points, 480-point k-mesh for the density of states): 38 s on 16 vCPUs (Intel Xeon).", "r²SCAN+SOC single point with density of states (20 atoms, 60 k-points, 480-point k-mesh for the density of states): 2.2 min on 16 vCPUs (Intel Xeon).", "Together these used 2.2 vCPU-hours."]}}